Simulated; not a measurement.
{"formula": "KTl2Pb2Br7", "space_group": "Imm2", "property": "Bader charges", "method": {"name": "r²SCAN+rVV10, with Bader's analysis of the density", "program": "our DFT code", "known_error": "In our tests on over 100 crystals, our DFT code's and VASP's mean charges of an element differed by 0.01 e in the median, and by about 0.3 e at most, in perchlorates, where our DFT code's match a calculation with all the electrons."}, "notes": ["A Bader charge is not an oxidation state: in a salt it's usually smaller, and in an alloy it also counts how the atoms share the space.", "Our own script averages the atoms' charges, and gives any maximum of the density on a bond between two like atoms of a non-metal or metalloid to those atoms.", "The values leave out spin–orbit coupling.", "The remaining notes are on the crystal's structure and ground state.", "Without spin–orbit coupling, the gap in r²SCAN+rVV10 of a halide of Tl or Pb is typically about 10% too narrow.", "With spin–orbit coupling a gap in r²SCAN+rVV10 is usually too narrow, so it needn't be nearer the real one than the gap without."], "structure": {"cell": {"a": 5.108, "b": 25.996, "c": 6.863}, "sites": [["K", "2a", 0, 0, 0], ["Tl", "4d", 0, 0.2981, 0.514], ["Pb", "4d", 0, 0.391, 0.9486], ["Br", "2b", 0, 0.5, 0.8227], ["Br", "4d", 0, 0.1257, 0.2348], ["Br", "4d", 0, 0.2778, 0.0467], ["Br", "4d", 0, 0.4205, 0.3464]], "relaxed_in": "r²SCAN+rVV10", "starting_structure": "a calculated one from the Alexandria database"}, "values": {"mean_charges_e": {"K": 0.87, "Tl": 0.7, "Pb": 1.17, "Br": -0.66}, "mean_basin_volumes_Å3": {"K": 22.8, "Tl": 32.8, "Pb": 27.0, "Br": 40.6}}, "ground_state": {"method": "r²SCAN+rVV10", "program": "our DFT code", "energy_above_hull_meV_per_atom": 94, "magnetic_order": "none"}, "notes_on_the_results": {"notes": ["The basins leave out 6% of the cell, where the density is under 0.001 electrons per bohr³."]}, "run_times": {"this_property": ["Our DFT code, r²SCAN+rVV10 single point with Bader charges (12 atoms, 80 k-points): 30 s on 4 vCPUs (AMD EPYC)."]}}